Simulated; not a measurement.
{"material": "amorphous Ge₁₂Te₈₈", "family": "infrared chalcogenide glasses", "design": {"base": "Te", "second": "Ge", "second_percent": 12, "third": null, "third_percent": 0, "fourth": null, "fourth_percent": 0}, "nominal_atomic_percent": {"Ge": 12.0, "Te": 88.0}, "method": "One cell of this glass, which learned potentials quenched from the melt and DFT then relaxed. One cell's values scatter about the glass's. The melts were cooled under a load, which was chosen to bring six trial glasses near their measured densities. So fast a quench leaves more disorder than a real glass has, and the composition may really crystallise or unmix. VASP then calculated the cells in r²SCAN+rVV10 at one k-point, without spin. A cell counts as relaxed if no force is over 0.15 eV/Å. A learned potential proposes how the ions follow a strain or a field, and directions in which it slides are pinned. That can leave one cell's modulus a fifth too high. The moduli are Voigt's averages, an upper bound. Neighbours are counted within 0.4 Å of the sum of their covalent radii but not across four-membered rings, and their means are over the atoms. The mean bond length averages each kind of bond's median. The formation energy is from the elements' crystals and molecules, whose runs had their own cutoff and k-meshes, with no correction. The electrons' responses are plain r²SCAN's. The spectrum is of independent electrons on a finer mesh, with the empty bands raised by HSE06's shift. Tauc's line is fitted where α is 100,000 to 400,000 per cm. The index is at 1550 nm, from that spectrum alone. The index leaves out the defects' absorption, below the Tauc gap or under 0.25 eV in r²SCAN. A nearly gapless cell's index can be a fifth from the others'.", "check_against_measurements": {"summary": "Against measurements on chalcogenide films and glasses, this method's mean error, and its root-mean-square error in a change, were: density 3% low and 4% (32 cases, and 1 with no value); Young's modulus 14% low and 20% (32 cases); index 7% high and 11% (18 cases); dielectric constant κ 4% high and 24% (8 cases, and 2 with no value); Tauc gap 22% low and 29% (27 cases). Over amorphous materials of all sorts, they were 1% high and 2% for 50 bond lengths, and 1% high and 13% for 53 coordination numbers. Between like materials the Tauc gap did no better than predicting no change. There were too few cases to judge dielectric constant κ. No formation energy or thermal conductivity was compared.", "properties": {"density": {"bar": "met", "least_change_taken_as_resolved": "10%"}, "Young's modulus": {"bar": "missed, with an error in a change of 20%, against a bar of 13% and 44% for predicting no change", "least_change_taken_as_resolved": "22%"}, "refractive index": {"bar": "missed, with an error in a change of 11%, against a bar of 3.5% and 22% for predicting no change", "least_change_taken_as_resolved": "13%"}, "mean bond length": {"bar": "missed, with an error in a change of 2.7% among films, against a bar of 2% and 22% for predicting no change", "least_change_taken_as_resolved": "4%"}, "mean coordination number": {"bar": "missed, with an error in a change of 13% (15% among films), against a bar of 10% and 69% for predicting no change", "least_change_taken_as_resolved": "17%"}}, "failed": {"Tauc gap, between like materials": "an error in a change of 29%, against a bar of 9% and 24% for predicting no change"}}, "atoms_in_the_cell": {"Ge": 12, "Te": 88}, "density_g_per_cm3": 5.556, "youngs_modulus_gpa": 21.001, "mean_coordination": 2.44, "mean_bond_length_angstrom": 2.763, "formation_energy_ev_per_atom": 0.093, "bulk_modulus_gpa": 16.076, "shear_modulus_gpa": 8.189, "failures": [], "structure_from_the_learned_potential": {"cubic_cell_side_angstrom": 15.203, "positions_angstrom": {"Ge": [[2.512, 6.452, 10.256], [2.919, 1.613, 7.605], [15.138, 1.581, 0.215], [14.127, 8.187, 11.333], [1.829, 13.785, 14.286], [4.962, 14.028, 9.457], [6.688, 1.833, 8.395], [12.094, 2.197, 9.603], [12.525, 5.128, 4.833], [13.852, 8.645, 5.78], [2.9, 7.024, 14.075], [2.443, 9.35, 3.668]], "Te": [[1.381, 11.364, 13.503], [11.185, 0.456, 3.83], [7.427, 0.114, 6.509], [13.827, 10.938, 7.972], [12.099, 0.615, 13.003], [9.684, 11.255, 7.134], [10.072, 8.971, 13.019], [3.663, 12.622, 11.179], [2.315, 0.459, 12.582], [1.556, 7.667, 6.793], [10.833, 6.411, 6.402], [3.504, 11.73, 4.603], [6.886, 11.828, 13.179], [13.037, 7.293, 9.103], [5.565, 15.166, 14.339], [8.078, 10.112, 11.324], [5.846, 3.056, 3.296], [1.789, 13.418, 3.192], [11.318, 0.327, 0.944], [4.531, 10.064, 10.164], [12.192, 3.919, 0.921], [8.229, 6.027, 0.626], [8.38, 14.185, 12.906], [8.58, 3.521, 8.946], [12.044, 7.852, 0.155], [14.138, 6.82, 3.585], [10.326, 5.215, 14.235], [6.451, 3.68, 14.551], [8.063, 2.246, 4.783], [11.267, 13.62, 9.465], [1.455, 5.885, 4.303], [1.453, 5.059, 8.285], [8.418, 10.079, 0.006], [3.427, 14.311, 7.384], [9.25, 13.173, 4.381], [3.885, 13.584, 0.74], [10.555, 9.695, 9.239], [1.551, 4.468, 1.658], [11.278, 8.748, 4.995], [14.326, 14.899, 6.409], [0.752, 8.152, 15.076], [5.096, 8.577, 2.031], [1.108, 11.388, 6.548], [2.551, 10.084, 1.052], [10.821, 13.028, 12.19], [4.809, 3.406, 7.576], [13.872, 2.83, 13.462], [13.567, 0.029, 9.641], [13.407, 10.126, 1.226], [11.056, 5.798, 10.331], [2.445, 2.14, 14.903], [5.668, 1.001, 10.643], [5.167, 5.358, 4.789], [13.798, 14.607, 3.711], [1.789, 2.059, 5.25], [10.642, 4.532, 3.165], [8.818, 7.57, 9.17], [6.479, 11.189, 2.155], [10.146, 12.921, 0.517], [1.329, 8.831, 10.504], [9.634, 8.249, 1.885], [12.363, 12.81, 6.51], [10.114, 2.018, 11.32], [7.191, 12.863, 8.706], [12.983, 10.454, 12.071], [4.488, 8.914, 13.198], [7.077, 0.311, 1.457], [1.255, 2.323, 9.472], [6.109, 6.687, 12.265], [8.693, 2.139, 0.164], [2.378, 5.045, 12.428], [14.749, 14.21, 0.213], [5.125, 6.923, 9.645], [6.978, 7.152, 3.74], [14.962, 10.514, 4.169], [13.679, 3.154, 6.08], [11.073, 2.813, 7.242], [15.181, 11.975, 11.158], [4.052, 5.9, 0.941], [5.562, 10.75, 7.597], [13.5, 4.126, 10.559], [14.62, 2.606, 2.556], [3.321, 0.574, 3.538], [7.69, 10.782, 4.647], [4.269, 8.075, 6.543], [7.195, 3.881, 11.884], [11.277, 11.667, 2.698], [13.961, 6.545, 13.352]]}}, "structure_relaxed_by_dft": {"cubic_cell_side_angstrom": 15.349, "positions_angstrom": {"Ge": [[2.387, 6.454, 10.173], [3.013, 1.644, 7.749], [15.213, 1.419, 0.077], [14.346, 8.346, 11.446], [1.979, 13.809, 14.512], [5.272, 14.127, 9.562], [6.853, 1.892, 8.334], [12.032, 2.449, 9.611], [12.647, 5.295, 4.776], [13.997, 8.679, 5.81], [2.752, 6.842, 14.102], [2.459, 9.47, 3.873]], "Te": [[1.698, 11.37, 13.673], [11.32, 0.495, 3.685], [7.633, 0.18, 6.466], [14.084, 11.668, 8.239], [11.896, 0.509, 12.897], [10.281, 11.497, 6.967], [10.23, 9.481, 13.123], [4.034, 12.707, 11.37], [2.549, 0.23, 12.696], [1.414, 7.692, 6.808], [10.942, 6.561, 6.349], [3.583, 11.858, 4.647], [6.689, 11.658, 13.537], [12.998, 7.344, 9.31], [5.552, 15.324, 14.498], [7.814, 9.836, 11.544], [5.983, 3.036, 3.393], [1.827, 13.559, 3.292], [11.432, 0.21, 0.858], [4.705, 10.125, 10.207], [12.155, 3.881, 0.822], [8.248, 5.934, 0.68], [8.165, 13.978, 13.015], [8.611, 3.719, 8.931], [11.882, 7.962, 0.043], [14.307, 7.021, 3.574], [10.301, 5.21, 14.337], [6.504, 3.588, 15.162], [8.301, 2.251, 4.736], [11.06, 13.556, 9.139], [1.4, 5.866, 4.329], [1.308, 5.047, 8.229], [8.549, 10.224, 0.164], [3.58, 14.475, 7.605], [9.333, 13.077, 4.547], [3.959, 13.788, 0.915], [11.098, 9.752, 9.234], [1.826, 4.306, 1.846], [11.439, 8.924, 4.955], [14.728, 0.334, 7.613], [0.629, 8.084, 15.062], [5.046, 8.627, 2.178], [1.162, 11.617, 6.785], [2.499, 10.007, 1.202], [10.549, 12.98, 11.86], [4.878, 3.456, 7.717], [13.778, 2.572, 13.544], [13.426, 0.277, 10.153], [13.488, 10.13, 1.111], [10.947, 5.975, 10.585], [2.347, 2.103, 14.875], [6.091, 0.961, 10.66], [5.416, 5.302, 4.918], [14.032, 15.308, 3.863], [1.884, 2.055, 5.407], [10.753, 4.718, 3.1], [8.969, 8.014, 9.324], [6.469, 11.118, 2.289], [10.254, 12.98, 0.523], [1.373, 8.875, 10.473], [9.764, 8.172, 1.926], [13.021, 13.701, 6.613], [9.903, 2.275, 11.129], [7.398, 12.869, 8.737], [13.399, 10.706, 12.114], [4.515, 8.597, 13.282], [7.165, 0.187, 1.459], [1.364, 2.407, 9.627], [6.585, 6.829, 12.296], [8.848, 1.925, 0.145], [2.243, 4.969, 12.301], [14.954, 14.187, 0.119], [4.966, 7.082, 9.327], [7.098, 7.262, 3.85], [15.195, 10.716, 4.471], [13.829, 3.362, 6.046], [11.177, 3.091, 7.185], [0.323, 12.145, 11.323], [3.939, 5.837, 0.878], [5.726, 10.899, 7.672], [13.458, 4.41, 10.617], [14.641, 2.365, 2.499], [3.333, 0.567, 3.595], [7.777, 10.755, 4.747], [4.186, 8.012, 6.711], [6.052, 4.118, 12.47], [11.61, 11.665, 2.557], [14.122, 6.588, 13.348]]}}, "run_times": ["melt and quench on a learned NEP in LAMMPS, and an anneal on PET-MAD-S 1.6, 6 runs (100 atoms): 767 to 1,042 s each on 4 vCPUs (AMD EPYC, Intel Xeon).", "r²SCAN+rVV10 relaxation in VASP, 6 runs (100 atoms): 1,013 to 2,198 s each on 16 vCPUs (AMD EPYC).", "a step, with no result, 4 runs: 94 to 148 s each on 16 vCPUs (AMD EPYC).", "r²SCAN+rVV10 elastic constants in VASP, 6 runs (100 atoms): 1,262 to 2,021 s each on 16 vCPUs (AMD EPYC).", "HSE06 levels in VASP, 4 runs (100 atoms): 174 to 220 s each on 16 vCPUs (AMD EPYC, Intel Xeon).", "r²SCAN optical spectrum in VASP, 4 runs (100 atoms): 424 to 1,210 s each on 16 vCPUs (AMD EPYC, Intel Xeon)."]}